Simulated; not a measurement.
{"fragment": "CCF2", "formula": "C2F2", "face": "Ir(111)", "about": "Part of a network of reactions for the thermal atomic layer deposition of Ir on itself. The slab was cut from the crystal at rev-vdW-DF2's lattice (a = 3.859 Å), and is 11.1 Å thick, with its lowest 67% of atoms held. In rev-vdW-DF2's tests of this slab with Cl, CO and an adatom, a finer k-mesh than the energies' moved an energy of adsorption by up to 0.02 eV (1.0%), a wider cell (where the site was the same) by 0.05 eV (2.3%), and more held layers by 0.06 eV (2.9%), where the percentages are of those energies' mean size.", "method": "Plane-wave PAW DFT. rev-vdW-DF2 made the structures and vibrations, from starts that learned potentials proposed, and r²SCAN+rVV10, optB88-vdW and RPBE are single points on those structures. optB88-vdW is close kin to rev-vdW-DF2, so their agreement shows little, and RPBE has no dispersion, so it binds large fragments too weakly. A star marks what is adsorbed. Each fragment is alone in its cell on a clean face, where a film that grows is crowded and rough. Energies are electronic, with no zero-point energy unless they say so. The slab is Ir96, with its lowest 64 atoms held, in a cell of 1.03 nm² by 27.5 Å, with a dipole correction. Its k-mesh is 2×2 shifted for structures and 3×3 shifted for energies, which are extrapolated from a Gaussian smearing of 0.2 eV. Each energy had a search for lower electronic states. rev-vdW-DF2's also tested for a magnet, and the other methods have spin only where it found one. Free molecules and solids were relaxed in rev-vdW-DF2 too, in cells and meshes of their own, and each method has one cutoff for them and the slab. Atoms count as bonded within 1.22 times the sum of their covalent radii plus 0.1 Å, and hollows of different stacking aren't told apart. Wavenumbers are with the slab held still, so by the reduced mass the stretch of a bond to one of its atoms is too low, by up to about half where that atom is much the lighter.", "search": "The learned potential PET-MAD relaxed 112 starts, which were made by docking it at random sites. It then tried 64 changes to the lowest. Another learned potential relaxed 144 more starts. DFT relaxed 2 of the proposed structures.", "known_errors": ["Against 9 binding energies of H, O and small molecules on Ru, Rh and Ir, derived from measurements, the mean absolute error was 0.33 eV (29% of the mean size) in rev-vdW-DF2, 0.49 (43%) in r²SCAN+rVV10, 0.33 (29%) in optB88-vdW and 0.29 (25%) in RPBE. In rev-vdW-DF2, all of them were too strong. RPBE's error is mostly that of NH₃ and two alkanes, which it binds too weakly or not at all. In rev-vdW-DF2, 7 differences between them of over 0.2 eV (0.61 on average) were 25% off, and 100% had the right sign. So rev-vdW-DF2 missed our pass mark (0.2 eV and 25%, with differences under 50% off and 85% right in sign). Trends between faces are barely tested. No measured case had a halogen, a precursor or a large ligand, or was on Mo or a compound.", "A random 75 early fragments were searched again, about three times as hard and from another seed. In rev-vdW-DF2 that found a state over 0.1 eV lower (3% of a mean formation energy) in 6 of them, by at most 0.8 eV. The larger ones among them had had about 50 to 65 starts on PET-MAD, where later ones have 112."], "formation_energy_eV": {"reaction": "2 CH4(g) + 2 HF(g) → CCF2* + 5 H2(g)", "rev-vdW-DF2": 2.97, "r²SCAN+rVV10": 3.06, "optB88-vdW": 3.01, "RPBE": 4.0, "range": "1.03 eV, 32% of their mean size (0.09 eV without RPBE)", "signs": "agree"}, "in_rev-vdW-DF2": {"bonded": "C to 3 Ir; C to 1 Ir", "bonds_to_the_slab_Å": {"C1–Ir(s)": [2.0, 2.0, 2.11], "C2–Ir(s)": [2.15]}, "own_bonds_Å": {"C1–C2": 1.44, "C2–F3": 1.35, "C2–F4": 1.35}, "bader_charge_e": -0.47, "bader_charges_e": {"C1": -0.35, "C2": 1.13, "F3": -0.62, "F4": -0.62}, "work_function_eV": {"clean": 5.75, "with_it": 5.85}, "d_band_centre_of_the_bonded_atoms_when_clean_eV": -2.13, "largest_move_of_a_slab_atom_Å": 0.14, "wavenumbers_cm-1": "74 126 161 246 310 435 565 612 628 898 1098 1304", "poses_and_their_eV_above_it_on_the_structures_mesh": [["C to 3 Ir; C to 1 Ir", 0.0], ["C to 3 Ir; C to 1 Ir", 0.04]], "structure_Å": "C1 0.00 0.00 1.29; C2 0.98 -0.56 2.18; F3 0.68 -1.65 2.92; F4 1.77 0.24 2.92; Ir(s) -1.34 -0.86 0.09; Ir(s) 1.52 -0.88 0.12; Ir(s) 0.08 1.59 0.09"}, "run_times": ["a search for a fragment's poses with the learned potential PET-MAD (100 atoms): 422 s on 16 vCPUs (Intel Xeon).", "relaxations with a learned potential, and not DFT (100 atoms): 22 s on one shared H100.", "rev-vdW-DF2 relaxation of a slab, 3 runs (96 to 100 atoms): 58 to 364 s each on 16 vCPUs (AMD EPYC, Intel Xeon).", "rev-vdW-DF2 single point on a slab, with a search for lower electronic states, 3 runs (96 to 100 atoms): 30 to 696 s each on 16 vCPUs (AMD EPYC, Intel Xeon).", "r²SCAN+rVV10 single point on a slab, with a search for lower electronic states, 2 runs (96 to 100 atoms): 206 to 479 s each on 16 vCPUs (AMD EPYC, Intel Xeon).", "optB88-vdW single point on a slab, with a search for lower electronic states, 2 runs (96 to 100 atoms): 52 to 73 s each on 16 vCPUs (AMD EPYC).", "RPBE single point on a slab, with a search for lower electronic states, 2 runs (96 to 100 atoms): 39 to 50 s each on 16 vCPUs (AMD EPYC).", "rev-vdW-DF2 force constants of an adsorbate by finite differences in the DFT code (100 atoms): 740 s on 16 vCPUs (AMD EPYC)."]}